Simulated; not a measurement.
{"formula": "FeIrAs4", "space_group": "P2/m", "property": "altermagnetism and spin splitting", "method": {"name": "r²SCAN", "program": "dft", "known_error": "Its classing of a given order agreed with a second analysis for all 137 antiferromagnets in our tests, so it is as sure as the calculated order and structure."}, "notes": ["The values leave out spin–orbit coupling.", "The remaining notes are on the crystal's structure and ground state.", "r²SCAN puts the magnetic metals Cr, Fe and Co too low in energy beside many of their compounds, so one that has been made can seem unstable, most of all where that element is among its competing phases.", "r²SCAN can give a metal moments that are too large, or that the real one lacks, and can choose the wrong order."], "caution": "The crystal's structure or ground state is in some doubt; see the notes after the results.", "structure": {"cell": {"a": 5.251, "b": 3.098, "c": 6.053, "beta": 89.97}, "sites": [["Fe", "1a", 0, 0, 0], ["Ir", "1h", 0.5, 0.5, 0.5], ["As", "2m", 0.1677, 0, 0.6434], ["As", "2n", 0.312, 0.5, 0.1244]], "relaxed_in": "r²SCAN", "starting_structure": "a calculated one, made by putting other elements into a structure from the Materials Project or the Crystallography Open Database and relaxing it with the learned potential PET-OMat"}, "values": {"is_altermagnet": false, "largest_spin_moment_within_a_sphere_μB": 0.93}, "ground_state": {"method": "r²SCAN", "program": "dft", "energy_above_hull_meV_per_atom": 68, "magnetic_order": "antiferromagnetic", "kind_of_order_is_decided_in_this_method": false}, "notes_on_the_results": {"notes": ["In the calculated order, spins are parallel out to 3.10 Å, and opposed in all of the Fe–Fe pairs at 5.25 Å and in all at 6.05 Å. The real crystal's pattern can be another.", "It isn't an altermagnet, since a translation takes one spin's atoms to the other's, which makes the two spins' bands the same at every k-point. None of the orders that were searched is one.", "The remaining notes are on the crystal's structure and ground state.", "The magnetic order is undecided, since the lowest states are too close to rank with confidence."]}}